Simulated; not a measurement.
{"formula": "MgNbF6", "space_group": "C2/m", "property": "surface energy and band edges", "of": {"face": "(1 0 0)", "termination": "half a plane of F, with 2 F at 1.56 Å and MgNb at 1.89 Å beneath it as cut"}, "method": {"name": "r²SCAN on a slab, with HSE06 for the band edges that are marked so", "program": "our DFT code", "known_error": "Magnets with a gap are untested, and on ten faces of other crystals ionisation energies were on average 0.8 eV too low in r²SCAN and 0.4 eV off in HSE06, and up to 1.7 and 1.1 too low."}, "notes": ["The slab was started in the crystal's magnetic order, and no other was tried at the face.", "The band edges are the crystal's own, and leave out the face's states in the gap.", "The moments are sizes, for each element's outermost atoms, however deep those lie. Each is within a sphere whose radius is about 0.4 of its atom's shortest bond, so a change in that bond at the face changes the value by that alone.", "The cut leaves half of one plane on each side, and a face that ends in a whole plane can have very different values.", "The cut breaks 6.6 Mg–F (1.97 Å) bonds per nm², for the two new faces together.", "The slab's atoms weren't shaken in DFT, so any distortion that orders the orbitals at the face may have been missed. In our tests with a U on six faces whose ions have a choice of orbitals, shaking lowered two surface energies, by 12 and 23%.", "The slab is bare and stoichiometric. A learned potential (PET-OMat) chose its cut and starting positions, from which r²SCAN relaxed it, with its middle held. A reconstruction may have been missed.", "The remaining notes are on the crystal's structure and ground state.", "r²SCAN can choose the wrong magnetic order, or give one to a crystal that really has none."], "caution": "The crystal's structure or ground state is in some doubt; see the notes after the results.", "structure": {"cell": {"a": 9.07, "b": 5.698, "c": 5.331, "beta": 122.88}, "sites": [["Mg", "2a", 0, 0, 0], ["Nb", "2d", 0, 0.5, 0.5], ["F", "4i", 0.252, 0, 0.1492], ["F", "8j", 0.0427, 0.2465, 0.2945]], "relaxed_in": "r²SCAN", "starting_structure": "a calculated one, made by putting other elements into a structure from the Materials Project or the Crystallography Open Database and relaxing it with the learned potential PET-OMat", "slab": {"atoms": 160, "thickness_A": 19.0, "surface_cell": {"a": 5.7, "b": 21.33, "gamma": 90.0}}}, "values": {"surface_energy_J_per_m2": 0.32, "ionisation_energy_eV": 5.3, "electron_affinity_eV": 4.53, "ionisation_energy_hse06_eV": 6.43, "electron_affinity_hse06_eV": 4.09, "gap_at_face_eV": 0.34, "filled_surface_states_above_valence_top_eV": 0.43, "tensile_surface_stress_averaged_over_directions_N_per_m": 0.4, "outer_atoms_move_out_from_slab_middle_A": {"F": 0.04}, "moment_within_spheres_of_topmost_atoms_μB": {"Nb": 0.43}, "their_moment_within_spheres_in_the_crystal_μB": {"Nb": 0.49}}, "ground_state": {"method": "r²SCAN", "program": "our DFT code", "energy_above_hull_meV_per_atom": 11, "magnetic_order": "ferromagnetic", "kind_of_order_is_decided_in_this_method": false}, "repeats": [{"of": "a slab", "report": ["VASP repeated this slab, with its atoms where our DFT code left them. Its figures, with our DFT code's in brackets, are: surface energy 0.32 J/m² (0.32 J/m²); surface stress 0.4 N/m (0.4 N/m); ionisation energy 5.30 eV (5.30 eV); electron affinity 4.53 eV (4.53 eV).", "Its runs were for 2 slabs together."]}], "notes_on_the_results": {"notes": ["The remaining notes are on the crystal's structure and ground state.", "The crystal's relaxation began in space group Fm-3m with 8 atoms in the primitive cell, and didn't keep that symmetry.", "The magnetic order is undecided, since the lowest states are too close to rank with confidence.", "Without a U, the gap in r²SCAN of a compound with moments on an open d shell can be several times too narrow."]}, "run_times": {"this_property": ["The learned potential PET-OMat, first guess at the structure, which DFT may not use (32 atoms): 12 s on 4 vCPUs (AMD EPYC).", "The learned potential PET-OMat, screening and relaxations of candidate slabs, 4 runs: from 2.1 min (at most 96 atoms, 1 face) to 8.9 min (at most 200 atoms, 5 faces) on 16 vCPUs (AMD EPYC), summing to 21 min.", "Our DFT code, r²SCAN relaxation in a fixed cell, 6 runs (spin-polarised, cell with vacuum): from 4.0 min (96 atoms, 8 k-points, 6 steps) to 8.9 min (160 atoms, 6 k-points, 8 steps) on 16 vCPUs (Intel Xeon), summing to 37 min.", "Our DFT code, r²SCAN single point, 12 runs (spin-polarised): from 29 s (96 atoms, 3 k-points, cell with vacuum) to 5.2 min (160 atoms, 12 k-points, cell with vacuum) on 16 vCPUs, summing to 28 min.", "Our DFT code, r²SCAN single point with band energies, 3 runs (160 atoms, spin-polarised, cell with vacuum): from 5.2 min (10 k-points, bands at 13 k-points) to 16 min (12 k-points, bands at 14 k-points) on 16 vCPUs (Intel Xeon), summing to 38 min.", "Our DFT code, r²SCAN single point with band energies, 2 runs (8 atoms, bands at 1 k-point, spin-polarised): 5 s (60 k-points) and 21 s (180 k-points) on 4 vCPUs (Intel Xeon).", "Our DFT code, HSE06 single point with band energies (8 atoms, 60 k-points, bands at 2 k-points, spin-polarised): 16 s on 16 vCPUs (Intel Xeon).", "Our DFT code, HSE06 single point, 3 runs (96 atoms, spin-polarised, cell with vacuum): from 9.5 min (3 k-points) to 20 min (4 k-points) on 16 vCPUs (Intel Xeon), summing to 46 min.", "Together these used 45 vCPU-hours.", "These runs were for 3 cuts of its faces together."]}}